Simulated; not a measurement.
{"formula": "Na2PbMnCl6", "space_group": "R3", "property": "electric field gradients and quadrupole couplings", "method": {"name": "r²SCAN+U+rVV10 (U = 1.7 eV on Mn)", "program": "dft", "known_error": "In our tests on 74 crystals, none a known magnet or with a U, 83 quadrupole couplings lay typically 10% from the measured ones, but small ones can be far off, and in four salts with nearly degenerate d orbitals Fe's Mössbauer splittings were mostly 1.6 to 3 times too large."}, "notes": ["The gradients are for atoms at rest. Vzz is the tensor's principal value of largest size. A coupling is the size of eQVzz/h, for the isotope's tabulated quadrupole moment Q (Stone, IAEA, INDC(NDS)-0833, 2021). A site's number counts its element's sites in the structure's order.", "Spin–orbit coupling is left out, which can move the gradients at and beside Pb. In our tests it moved some heavy elements' by next to nothing, and Bi's in Bi₂Se₃ by over half.", "We haven't compared a gradient at Pb with measurement, so the known error doesn't cover it.", "The gradients are those of the magnetic state, whose order, uneven filling of the orbitals or slight distortion can give a site a gradient or an asymmetry that the structure's symmetry forbids. Where it makes a site's atoms differ, the largest is given. An NQR line leaves out the hyperfine field of that order, which would split it.", "The remaining notes are on the crystal's structure and ground state.", "In our tests on five chlorides and bromides, the gap in r²SCAN with a U was up to 1.5 eV too narrow.", "With spin–orbit coupling a gap in r²SCAN+U+rVV10 is usually too narrow, so it needn't be nearer the real one than the gap without.", "r²SCAN+U+rVV10 can choose the wrong magnetic order, or give one to a crystal that really has none."], "structure": {"cell": {"a": 6.873, "c": 18.531}, "sites": [["Na", "3a", 0, 0, 0], ["Na", "3a", 0, 0, 0.4915], ["Pb", "3a", 0, 0, 0.1972], ["Mn", "3a", 0, 0, 0.6908], ["Cl", "9b", 0.0069, 0.362, 0.4266], ["Cl", "9b", 0.0388, 0.6575, 0.268]], "relaxed_in": "r²SCAN+U+rVV10 (U = 1.7 eV on Mn)", "starting_structure": "a calculated one from the Alexandria database"}, "values": {"sites": {"Na1": {"Vzz_1e21_V_per_m2": 0.38, "asymmetry": 0.0, "isotope": "23Na", "quadrupole_coupling_size_MHz": 0.944, "highest_NQR_line_MHz": 0.472}, "Na2": {"Vzz_1e21_V_per_m2": 0.059, "asymmetry": 0.0, "isotope": "23Na", "quadrupole_coupling_size_MHz": 0.149, "highest_NQR_line_MHz": 0.075}, "Pb": {"Vzz_1e21_V_per_m2": 3.25, "asymmetry": 0.01}, "Mn": {"Vzz_1e21_V_per_m2": 0.152, "asymmetry": 0.0, "isotope": "55Mn", "quadrupole_coupling_size_MHz": 1.21, "highest_NQR_line_MHz": 0.363}, "Cl1": {"Vzz_1e21_V_per_m2": 7.38, "asymmetry": 0.41, "Vzz_axis": "at 15° to its shortest bond (to Mn)", "isotope": "35Cl", "quadrupole_coupling_size_MHz": 14.6, "highest_NQR_line_MHz": 7.49}, "Cl2": {"Vzz_1e21_V_per_m2": 6.7, "asymmetry": 0.32, "Vzz_axis": "at 26° to its shortest bond (to Mn)", "isotope": "35Cl", "quadrupole_coupling_size_MHz": 13.2, "highest_NQR_line_MHz": 6.73}}}, "ground_state": {"method": "r²SCAN+U+rVV10", "program": "dft", "energy_above_hull_meV_per_atom": 39, "magnetic_order": "antiferromagnetic"}, "notes_on_the_results": {"notes": ["By Löwdin's projections, Cl1's p orbital along the axis of Vzz holds 1.80 electrons, and the two across it 1.93 each on average; Cl2's p orbital along the axis of Vzz holds 1.79 electrons, and the two across it 1.92 each on average. These counts move charge from anions to cations, so they compare only between sites with like neighbours, and to about 0.03 electron. In our tests an imbalance of under 0.2 electron followed the gradient poorly."]}, "run_times": {"this_property": ["r²SCAN+U+rVV10 single point with electric field gradients (20 atoms, 100 k-points, spin-polarised): 72 s on 16 vCPUs (Intel Xeon).", "r²SCAN+U+rVV10 single point (20 atoms, 100 k-points, spin-polarised): 1.9 min on 16 vCPUs (Intel Xeon).", "Together these used 50 vCPU-minutes."]}}